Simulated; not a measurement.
{"series": "Interstitial O at the dislocations of BP", "what_changes": "the dislocation", "about": "These values are gathered from the members' own records, and the series may have further members that aren't given here. A pair of members is compared in the methods that have both. The methods disagree on it if two put it in opposite orders, each by more than any stated margin, and it's otherwise too close to tell if one is within that margin. Signs are counted likewise. A percentage is null where the mean size is within the margin. Agreement between methods doesn't show that they're right.", "quantities": [{"quantity": "the binding energy at the best place found, with the Fermi level at mid-gap unless a note says otherwise, in eV (positive for attraction)", "methods_and_checks": ["Plane-wave PAW DFT, on periodic arrays of dislocations 1 to 4 nm apart. r²SCAN relaxed the structures, and the other methods are single points. This kind of calculation missed its small check against measurements. In Si, r²SCAN binds neutral O 44% and neutral B 90% more strongly than measured, and neutral Au 53% more weakly, though measurements average over sites. A weaker check of sites, mostly against images of nitride alloys, passed with 9 of 10: in eight cases in GaN, AlN and diamond (four from one experiment) r²SCAN puts the solute on the observed side of the core, as its size alone would, and in GaN it picks the dislocation that gathers more Al, but not the one that gathers more Mg. Binding energies in other hosts, and the charge levels, are unchecked."], "members": [{"member": "30° Shockley partial (B core)", "r²SCAN": 1.94, "HSE06": 1.93, "dielectric-dependent r²SCAN hybrid": 1.96}, {"member": "30° Shockley partial (P core)", "r²SCAN": 2.01, "HSE06": 2.0, "dielectric-dependent r²SCAN hybrid": 2.03}], "agreement": {"margin": 0.03, "all methods": {"on_each_member's_sign": {"agree": 2, "disagree": 0}, "on_each_pair's_order": {"agree": 1, "disagree": 0}}, "HSE06 against r²SCAN": {"on_each_member's_sign": {"agree": 2, "disagree": 0}, "on_each_pair's_order": {"agree": 1, "disagree": 0}, "mean_difference": -0.01, "mean_absolute_difference_as_percent_of_the_mean_size": 0.5, "mean_absolute_difference_in_changes_between_members_as_percent_of_their_mean_size": 0.0}, "dielectric-dependent r²SCAN hybrid against r²SCAN": {"on_each_member's_sign": {"agree": 2, "disagree": 0}, "on_each_pair's_order": {"agree": 1, "disagree": 0}, "mean_difference": 0.02, "mean_absolute_difference_as_percent_of_the_mean_size": 1.0, "mean_absolute_difference_in_changes_between_members_as_percent_of_their_mean_size": 0.0}}}]}